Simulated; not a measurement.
{"formula": "GaAlBi", "space_group": "P-1", "property": "optical response and colour of a metal", "method": {"name": "r²SCAN", "program": "dft", "known_error": "In our tests on 21 metals, its reflectance near 633 nm missed the measured one by 4 percentage points in the median, but by 19 to 28 in copper, TiN and AuAl₂, and in an earlier test by 38 in VN."}, "notes": ["The spectrum is that of independent particles, without local fields or spin–orbit coupling. The free electrons' damping isn't calculated, but taken as 0.1 eV. The transitions between bands are smeared by 0.1 eV, and their lifetimes, which would smooth peaks and dips, are left out.", "A reflectance is a flat surface's at normal incidence, and the colour is that of its mirror reflection in daylight. They and ε are means over polarisations. The film is free-standing and has that mean ε, and the sunlight is AM1.5G. The sphere is far smaller than the wavelength, and a value for a range is a mean over photon energy.", "The lowest plasmon is taken as the first energy at which ε₁ rises through zero with an ε₂ under 2, or under 5 if that zero is sharp. The strongest peak of energy loss can lie far higher. Over 8 eV ε₁ often grazes zero, so the plasmon can be many eV wide, and another zero could have counted. Its energy hasn't been tested against measurement."], "structure": {"cell": {"a": 4.842, "b": 4.729, "c": 6.748, "alpha": 87.86, "beta": 67.92, "gamma": 88.48}, "sites": [["Ga", "2i", 0.1981, 0.38, 0.0947], ["Al", "2i", 0.3001, 0.8878, 0.9044], ["Bi", "2i", 0.2814, 0.7431, 0.4787]], "relaxed_in": "r²SCAN", "starting_structure": "a calculated one from the Alexandria database"}, "values": {"unscreened_plasma_energy_of_free_electrons_eV": 6.38, "least_unscreened_plasma_energy_over_polarisations_eV": 4.9, "polarisation_of_plasmon_and_onset": "in the direction in which the crystal conducts best", "lowest_plasmon_eV": 13.72, "interband_onset_eV": null, "reflectance_percent": {"450 nm": 74, "550 nm": 74, "633 nm": 75, "650 nm": 75}, "permittivity_at_633_nm": {"ε1": -23, "ε2": 34}, "interband_ε2": {"0.5 eV": 90, "0.75 eV": 73, "1 eV": 69, "1.25 eV": 52, "1.5 eV": 46, "2 eV": 32, "3 eV": 15, "5 eV": 3.9}, "plasmonic_quality_−ε1/ε2_at_633_nm": 0.68, "colour_CIELAB": {"L*": 89, "a*": 1, "b*": 0, "C*": 1}, "sunlight_absorbed_by_an_opaque_piece_percent": 25, "daylight_through_a_10_nm_film_percent": 12, "width_of_hyperbolic_range_eV": 0.0, "absorption_of_a_small_sphere_in_water_um2_per_um3": {"400 to 700 nm": 7.7, "700 to 1350 nm": 2.4}, "mean_interband_ε2_from_800_to_2500_nm": 64}, "ground_state": {"method": "r²SCAN", "program": "dft", "energy_above_hull_meV_per_atom": 157, "magnetic_order": "none"}, "notes_on_the_results": {"notes": ["The free electrons' plasma energy is 6.38 eV (8.0 at 24° from a, 5.8 at 37° from b and 4.9 at 36° from c). The plasmon is given for light polarised in the direction in which the crystal conducts best. With the transitions between bands, the lowest plasmon lies at 13.72 eV, where that polarisation's ε₁ rises through zero and ε₂, with the free electrons' part, is 0.33.", "For light polarised in the direction in which the crystal conducts best, the ε₂ of the transitions between bands is already over 1 at 0.3 eV, the lowest energy that is looked at, so no onset is given. A clear window, in which it stays under 1 just above the plasmon, is looked for only where the plasmon lies under 5 eV.", "At 633 nm, by axis, ε is −36 + 31i at 22° from a, −20 + 31i at 29° from b and −11 + 38i at 29° from c. Depending on the polarisation, the reflectance runs from 69 to 82%, a contrast of 13 points.", "The absorption of a small sphere of it in water has no strong, clear peak between 0.5 and 5 eV, but rises to 73 μm² per μm³ by 5 eV. The sphere's plasmon needs ε₁ near −3.5 and a small ε₂.", "From 0.67 eV to 0.90 eV, ε₁ is negative for one polarisation and positive for another. But to count as hyperbolic it has to be larger in size than ε₂ in both, and no such range is 0.05 eV wide. Within that stretch it comes nearest at 0.76 eV, where ε is −101 + 110i at 27° from a and 8.5 + 71i at 38° from c."]}, "run_times": {"this_property": ["r²SCAN single point with independent-particle optics (6 atoms, 420 k-points, 210-point k-mesh for the optics, 75 bands, k·p interpolation between the k-points): 52 s on 16 vCPUs (Intel Xeon)."]}}